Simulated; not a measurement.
{"subject": "A step of wet etching: the Si–Si bond of SiH₂(OH)–SiH₃, attacked in water by peracetic acid with HF, as an oxidant, with 3 further water molecules", "context": "The cluster is a free molecule that stands for one site of silicon, with no lattice to hold it. The etchant is met in mixtures of HF, H₂O₂ and acetic acid. Clusters and etchants are crossed systematically, so this needn't be a workable etch, and one step's rate isn't a film's etch rate.", "cluster_smiles": "O[SiH2:1][SiH3:2]", "etchant_smiles": "[OH:3][O:4]C(C)=O.F", "numbered_atoms": "1 is the centre, 2 leaves it, and 3 or an atom like it attacks, and parts from 4. Protons on N, O, S and halogens are free to move, so the names are of the starting forms.", "total_charge": 0, "method": {"search": "A learned potential (OrbMol-v2), with a correction for the solvent that we fitted to DFT, searched at random for the complexes, intermediates and saddles, with protons passing directly or by way of the other molecules. It kept only paths on which the named etchant breaks the named bond, though a water may bind the centre too, and which leave the cluster's other bonds whole. So an attack by another of the molecules, on another bond or on a capping group may be faster. Most of that search ran on a quicker network that we taught to copy the potential, which then refined the lowest. All structures are closed shells, so no path by way of radicals, or of the solid's own electrons and holes, was searched.", "structures_and_vibrations": "B3LYP-D4 in PySCF, in a C-PCM continuum of water with SMD's radii (but at least 2 Å for metals), then converged the lowest candidates, followed each saddle downhill to both its ends by relaxations in short steps, and gave the vibrations, by differences of its forces. Its basis is def2-SVP on H to F, and def2-TZVP on heavier atoms without the main groups' f functions, with diffuse functions on N, chalcogens and halogens. Every structure, vibration and energy here is from DFT or beyond. ", "energies": "Final energies are single points by PySCF, in the def2-TZVPD basis with density fitting, in SMD's continuum of water at 25 °C, with SMD18's radii for Br and I and at least 2 Å for each metal. Elements past Kr have def2's scalar-relativistic core potentials, and there is no other relativity, no spin–orbit coupling and no counterpoise correction. The second continuum is C-PCM, with 1.2 times the van der Waals radii (1.32 Å for H, and at least 2.4 Å for metals) and no surface tensions. The values in a vacuum are on the same structures. There most ions with two or more negative charges don't bind their last electrons, which only the basis holds in. CCSD(T) is a composite estimate of its basis limit in a vacuum, with ωB97M-V's solvation energy added: Hartree–Fock in quadruple zeta, MP2's correlation extrapolated from triple and quadruple zeta (both by PySCF), and Psi4's DLPNO-CCSD(T) less its local MP2 in triple zeta, with its normal cut-offs, but for a tight one on pairs and looser ones on triples. The bases are jun-cc-pV(n+d)Z for H, B to F and Al to Cl, cc-pwCVnZ for the d block, and aug-cc-pwCVnZ less its highest diffuse shell for the heavier p block, with core potentials from Cu on. The d block's outer cores and the heavier p block's d shells are correlated, and other cores are frozen. On 14 small reactions of ours, the local approximation was 0.014 eV (0.6% of their mean size) from canonical CCSD(T) on average, and at most 0.04 eV (3%), and bound every complex a little too weakly.", "charges_and_bond_orders": "Charges, Wiberg's bond orders (both in intrinsic atomic orbitals) and frontier levels are ωB97M-V's in SMD. Atoms are numbered by their lines in that point's own structure, and angles are in degrees.", "free_energies": "A free energy adds to each method's energy the zero-point and thermal terms of a rigid rotor and harmonic oscillator, with Grimme's free-rotor entropy for soft modes, at 1 mol/L. Each state is the lowest arrangement that was found for it, with no symmetry number or entropy of conformers, so values are for one bond. Changes of conformer and of hydrogen bonds, the moves of protons away from an intermediate's centre or within the reactants' and products' complexes, and a metal's uptake of water are all taken to be fast.", "barriers_and_rates": "The barrier is the largest rise in free energy along the path, from the separate reactants, their complex, or any intermediate that is reached before that rise's top. B3LYP-D4, with estimated thermal terms, judges which minima off the path are so reached. But where such a minimum seemed deep enough to raise the barrier, and its way in lay within about 30 kJ/mol of that top, ωB97M-V at 25 °C settles it for all methods. Every method's barrier is along the path that is lowest by ωB97M-V, which needn't be its own lowest. Rates are Eyring's, with no tunnelling or recrossing. The continuum is that of pure water at 25 °C at every temperature, which is a rough stand-in for a hot or concentrated bath, and its own entropy is counted in the energy. Bringing molecules together costs a gas's entropy here, so a barrier from the separate reactants probably grows too fast with temperature, by roughly 15 kJ/mol in 100 K, and these rates give no reliable activation energy."}, "known_errors": "These calculations missed their check against measurements, in every method. On 31 measured rates of molecules in water, ωB97M-V's barriers are 13 kJ/mol (17%) off on average, which is over a hundredfold in rate. It orders 49 of 53 clearly different pairs of molecules' rates rightly, but its differences are about as far off as the measured ones are large. Against 19 etch rates of Si, Ge and their compounds, each taken as one site's barrier, it's 27 kJ/mol (30%) off, and orders only 16 of 21 clear pairs rightly, so it doesn't predict selectivities. Its 22 activation energies are 30 kJ/mol (51%) too low on average. No molecule tested an oxidation, fluoride's attack on Si, or any bond of Si or Ge but Si–O, and nothing tested HfO₂, ZrO₂, a low-k film or any III–V compound but AlN. For Si–Si and Si–H bonds, ωB97M-V's barriers are 4 kJ/mol (5%) off on average against five etch rates of silicon, in baths with no oxidant. In our oxidations by peroxides, ωB97M-V is on average 14 kJ/mol (about 12% of the barrier) above CCSD(T) at 100 highest saddles whose O–O is over 1.7 Å, by up to 49, but on average level with it at 292 shorter ones. So a barrier with a long O–O is probably too high, and its choice between two mechanisms with unlike O–O lengths is unreliable. The products' complex is the lowest oxidised form that was found, which may lie further steps beyond the last saddle. In our own tests, three new searches in place of the one, with an earlier and less thorough way of following them up, moved 102 barriers by 4 kJ/mol (6%) on average, 13 of them by over 10, and by at most 26. Converging and vibrating the structures again in a triple-zeta basis on every atom moved 21 smaller cases' barriers by 1.2 kJ/mol (1.4%) on average, and by at most 4. The forces leave out the grid's response. Adding it, on a finer grid, moved 34 structures' free energies by 0.3 kJ/mol on average (0.4% of a typical barrier), and by at most 3.", "separate_reactants": {"about": "The zero of every level is the cluster alone at 1 mol/L, and the etchant together with its waters at 1 mol/L, each in the continuum. That leaves out the coming together of C₂H₄O₃ and HF from a dilute bath, whose free energy is +7 kJ/mol by ωB97M-V at 1 mol/L, from three waters round each.", "cluster": {"centre": "Si2", "centre's_charge": 0.87, "centre's_neighbours": [{"atoms": "Si2–Si3", "group": "SiH₃, which leaves", "length_ang": 2.346, "bond_order": 0.99, "charge": 0.37}, {"atoms": "Si2–O1", "group": "OH", "length_ang": 1.669, "bond_order": 0.75, "charge": -0.92, "hydrogen_bonds_accepted": 0, "angle_from_the_leaving_atom": 106}, {"atoms": "Si2–H5", "group": "H", "length_ang": 1.489, "bond_order": 0.91, "charge": -0.18, "angle_from_the_leaving_atom": 111}, {"atoms": "Si2–H6", "group": "H", "length_ang": 1.489, "bond_order": 0.9, "charge": -0.18, "angle_from_the_leaving_atom": 111}], "highest_filled_eV": -10.13, "lowest_empty_eV": 0.879}, "etchant_with_its_waters": {"molecules": "C₂H₄O₃ + HF + 3 H₂O", "highest_filled_eV": -11.069}}, "mechanism": "oxidation in several steps", "lowest_path_found": [{"point": "the reactants' complex", "molecules": "C₂H₄O₃ + Si₂H₆O + F⁻ + H₃O⁺ + 2 H₂O", "free_energy_at_25_C_kJ_per_mol": {"ωB97M-V": 25.8, "PBE0-D3(BJ)": 17.7, "r²SCAN-D4": 16.3, "LC-ωPBE-D3(BJ)": 21.9}, "energy_without_thermal_terms_by_ωB97M-V_kJ_per_mol": -35.8, "centre": "Si2", "centre's_charge": 0.85, "centre's_neighbours": [{"atoms": "Si2–Si3", "group": "SiH₃, which leaves", "length_ang": 2.35, "bond_order": 0.98, "charge": 0.36}, {"atoms": "Si2–O1", "group": "OH", "length_ang": 1.665, "bond_order": 0.74, "charge": -0.89, "hydrogen_bonds_accepted": 1, "angle_from_the_leaving_atom": 109}, {"atoms": "Si2–H14", "group": "H", "length_ang": 1.486, "bond_order": 0.92, "charge": -0.17, "angle_from_the_leaving_atom": 111}, {"atoms": "Si2–H15", "group": "H", "length_ang": 1.489, "bond_order": 0.91, "charge": -0.17, "angle_from_the_leaving_atom": 110}]}, {"point": "saddle 1", "what": "Between the two ends of its descents, Si2–O4 forms and H19 moves from O4 to F9.", "unstable_mode_per_cm": "136i", "that_mode_mostly_changes": ["Si2–O4", "O4–H19", "F9–H19"], "free_energy_at_25_C_kJ_per_mol": {"ωB97M-V": 68.8, "PBE0-D3(BJ)": 64.5, "r²SCAN-D4": 55.9, "LC-ωPBE-D3(BJ)": 70.4, "ωB97M-V in C-PCM": 69.1}, "energy_without_thermal_terms_by_ωB97M-V_kJ_per_mol": 11.2, "centre": "Si2", "centre's_charge": 0.88, "centre's_neighbours": [{"atoms": "Si2–Si3", "group": "SiH₃, which leaves", "length_ang": 2.355, "bond_order": 0.94, "charge": 0.33}, {"atoms": "Si2–O1", "group": "OH", "length_ang": 1.708, "bond_order": 0.67, "charge": -0.85, "hydrogen_bonds_accepted": 1, "angle_from_the_leaving_atom": 121}, {"atoms": "Si2–O4", "group": "O(O)", "length_ang": 2.142, "bond_order": 0.24, "charge": -0.45, "hydrogen_bonds_accepted": 1, "angle_from_the_leaving_atom": 83}, {"atoms": "Si2–H14", "group": "H", "length_ang": 1.523, "bond_order": 0.83, "charge": -0.24, "angle_from_the_leaving_atom": 96}, {"atoms": "Si2–H15", "group": "H", "length_ang": 1.483, "bond_order": 0.89, "charge": -0.19, "angle_from_the_leaving_atom": 119}], "other_changing_bonds": [{"atoms": "O4–H19", "length_ang": 1.263, "bond_order": 0.37}, {"atoms": "F9–H19", "length_ang": 1.096, "bond_order": 0.45}]}, {"point": "intermediate 1", "what": "an adduct", "molecules": "Si₂C₂H₉O₄⁻ + HF + H₃O⁺ + 2 H₂O", "free_energy_at_25_C_kJ_per_mol": {"ωB97M-V": 67.0, "PBE0-D3(BJ)": 62.5, "r²SCAN-D4": 53.1, "LC-ωPBE-D3(BJ)": 70.2, "ωB97M-V in C-PCM": 66.8}, "energy_without_thermal_terms_by_ωB97M-V_kJ_per_mol": 8.7, "centre": "Si2", "centre's_charge": 0.9, "centre's_neighbours": [{"atoms": "Si2–Si3", "group": "SiH₃, which leaves", "length_ang": 2.364, "bond_order": 0.92, "charge": 0.32}, {"atoms": "Si2–O1", "group": "OH", "length_ang": 1.715, "bond_order": 0.65, "charge": -0.85, "hydrogen_bonds_accepted": 1, "angle_from_the_leaving_atom": 123}, {"atoms": "Si2–O4", "group": "O(O)", "length_ang": 2.003, "bond_order": 0.31, "charge": -0.46, "hydrogen_bonds_accepted": 1, "angle_from_the_leaving_atom": 84}, {"atoms": "Si2–H14", "group": "H", "length_ang": 1.534, "bond_order": 0.8, "charge": -0.26, "angle_from_the_leaving_atom": 93}, {"atoms": "Si2–H15", "group": "H", "length_ang": 1.487, "bond_order": 0.88, "charge": -0.2, "angle_from_the_leaving_atom": 119}]}, {"point": "saddle 2", "what": "Between the two ends of its descents, Si3–O4 forms, Si2–Si3 breaks, O4–O5 breaks, H19 moves from F9 to O10, H25 moves from O10 to O8 and H26 moves from O11 to F9.", "unstable_mode_per_cm": "398i", "that_mode_mostly_changes": ["O4–O5", "Si3–O4", "Si2–O4"], "free_energy_at_25_C_kJ_per_mol": {"ωB97M-V": 85.7, "PBE0-D3(BJ)": 71.2, "r²SCAN-D4": 44.3, "LC-ωPBE-D3(BJ)": 98.9, "ωB97M-V in C-PCM": 90.3}, "energy_without_thermal_terms_by_ωB97M-V_kJ_per_mol": 28.6, "centre": "Si2", "centre's_charge": 0.99, "centre's_neighbours": [{"atoms": "Si2–Si3", "group": "SiH₃, which leaves", "length_ang": 2.416, "bond_order": 0.79, "charge": 0.31}, {"atoms": "Si2–O1", "group": "OH", "length_ang": 1.726, "bond_order": 0.62, "charge": -0.84, "hydrogen_bonds_accepted": 1, "angle_from_the_leaving_atom": 129}, {"atoms": "Si2–O4", "group": "O(O)", "length_ang": 1.794, "bond_order": 0.48, "charge": -0.54, "hydrogen_bonds_accepted": 1, "angle_from_the_leaving_atom": 76}, {"atoms": "Si2–H14", "group": "H", "length_ang": 1.491, "bond_order": 0.87, "charge": -0.21, "angle_from_the_leaving_atom": 118}, {"atoms": "Si2–H15", "group": "H", "length_ang": 1.537, "bond_order": 0.77, "charge": -0.27, "angle_from_the_leaving_atom": 87}], "other_changing_bonds": [{"atoms": "Si3–O4", "length_ang": 2.651, "bond_order": 0.12}, {"atoms": "O4–O5", "length_ang": 1.58, "bond_order": 0.8}, {"atoms": "F9–H19", "length_ang": 1.071, "bond_order": 0.48}, {"atoms": "O10–H19", "length_ang": 1.299, "bond_order": 0.34}]}, {"point": "the products' complex", "molecules": "Si₂H₆O₂ + C₂H₄O₂ + F⁻ + H₃O⁺ + 2 H₂O", "free_energy_at_25_C_kJ_per_mol": {"ωB97M-V": -522.0, "PBE0-D3(BJ)": -503.0, "r²SCAN-D4": -511.1, "LC-ωPBE-D3(BJ)": -515.7, "ωB97M-V in C-PCM": -520.9}, "energy_without_thermal_terms_by_ωB97M-V_kJ_per_mol": -585.1, "centre": "Si2", "centre's_charge": 1.38, "centre's_neighbours": [{"atoms": "Si2–Si3", "group": "SiH₃(O), which leaves", "length_ang": 3.15, "bond_order": 0, "charge": 1.02}, {"atoms": "Si2–O1", "group": "OH", "length_ang": 1.648, "bond_order": 0.77, "charge": -0.9, "hydrogen_bonds_accepted": 1}, {"atoms": "Si2–O4", "group": "O(Si)", "length_ang": 1.637, "bond_order": 0.73, "charge": -1.02, "hydrogen_bonds_accepted": 0}, {"atoms": "Si2–H14", "group": "H", "length_ang": 1.477, "bond_order": 0.88, "charge": -0.19}, {"atoms": "Si2–H15", "group": "H", "length_ang": 1.478, "bond_order": 0.88, "charge": -0.19}]}], "barrier": {"at_25_C_kJ_per_mol": {"ωB97M-V": 85.7, "PBE0-D3(BJ)": 71.2, "r²SCAN-D4": 55.9, "LC-ωPBE-D3(BJ)": 98.9, "ωB97M-V in C-PCM": 90.3}, "range_over_the_methods_kJ_per_mol": 43.0, "that_range_as_percent_of_ωB97M-V's_barrier": 50, "by_ωB97M-V_it_runs": "from the separate reactants to saddle 2", "its_parts_by_ωB97M-V_kJ_per_mol": {"energy_in_a_vacuum": 19.5, "the_continuum": 9.1, "zero_point_energy": 2.7, "thermal_enthalpy": -3.2, "minus_T_times_entropy": 57.6}, "the_same_rise_by_the_structures'_B3LYP-D4_kJ_per_mol": 72.0}, "rates": [{"celsius": 25, "barrier_by_ωB97M-V_kJ_per_mol": 85.7, "log10_of_the_rate_per_second_with_1_mol_per_L_of_etchant_with_its_parts_together": {"ωB97M-V": -2.2, "PBE0-D3(BJ)": 0.3, "r²SCAN-D4": 3.0, "LC-ωPBE-D3(BJ)": -4.5, "ωB97M-V in C-PCM": -3.0}}, {"celsius": 80, "barrier_by_ωB97M-V_kJ_per_mol": 96.6, "log10_of_the_rate_per_second_with_1_mol_per_L_of_etchant_with_its_parts_together": {"ωB97M-V": -1.4, "PBE0-D3(BJ)": 0.7, "r²SCAN-D4": 3.0, "LC-ωPBE-D3(BJ)": -3.4, "ωB97M-V in C-PCM": -2.1}}], "net_reaction": {"about": "That bond's reaction with the neutral reagent, between separate molecules in the continuum with no explicit water, each at 1 mol/L but for water, which is pure. The path's own products may differ from these, as by taking up water. Against eight measured equilibria, ωB97M-V's net reactions are 28 kJ/mol (109%) too favourable for the four in which HF replaces a borate's OH, and 6 (47%) off on average for the rest.", "smiles": "CC(=O)OO + O[SiH2][SiH3] >> CC(=O)O + O[SiH2]O[SiH3]", "free_energy_at_25_C_kJ_per_mol": {"ωB97M-V": -540.4, "PBE0-D3(BJ)": -511.4, "r²SCAN-D4": -519.3, "LC-ωPBE-D3(BJ)": -529.2, "CCSD(T)": -547.4, "ωB97M-V in C-PCM": -540.6}, "energy_without_thermal_terms_by_ωB97M-V_kJ_per_mol": -548.2}, "other_saddles_or_held_points": {"about": "These are the structures' own B3LYP-D4 energies, with no thermal terms, above the reactants' complex. None is on the paths above.", "list": [{"between": ["the reactants' complex", "the products' complex"], "is_a_saddle": true, "energy_kJ_per_mol": 67.7, "changing_bonds_ang": ["Si–Si 2.42", "Si–O 1.82", "Si–O 2.67", "O–O 1.60", "O–H 1.42", "F–H 1.01", "O–H 1.51", "O–H 1.04"]}]}, "starts_in_the_search": 7808, "series": ["Si–SiH₃, with H or OH on the centre, in which what changes is the number of OH groups on the centre", "MH₂(OH)–M′H₃, in which what changes is the elements M and M′", "SiH₂(OH) bound to a larger piece of Si or SiGe, in which what changes is the group that leaves", "SiH₂(OH) bound to a substituted Si, in which what changes is the group that leaves", "SiH₂(OH) bound to a dopant, in which what changes is the group that leaves", "SiH₂(OH)–SiH₃ with each etchant"], "structures_ang": {"the separate cluster": ["O 1.200 1.192 0.939", "Si -0.329 0.684 0.506", "Si -0.036 -1.177 -0.893", "H 1.281 1.957 1.530", "H -1.120 0.325 1.715", "H -1.060 1.772 -0.199", "H 0.677 -2.265 -0.173", "H -1.366 -1.682 -1.326", "H 0.752 -0.807 -2.098"], "the reactants' complex": ["O -1.798 0.616 0.151", "Si -1.381 2.112 0.754", "Si -0.478 1.830 2.905", "O 1.590 -2.278 -1.164", "O 1.703 -1.060 -1.906", "C 1.791 0.041 -1.129", "C 1.892 1.271 -1.977", "O 1.767 0.017 0.085", "F -0.909 -2.647 -1.287", "O -1.433 -1.826 0.940", "O 0.898 -1.742 2.022", "O -1.550 -0.264 -2.315", "H -1.707 0.407 -0.829", "H -0.412 2.768 -0.160", "H -2.592 2.974 0.825", "H -1.314 0.885 3.692", "H -0.462 3.144 3.604", "H 0.910 1.306 2.850", "H -1.622 -0.848 0.751", "H 2.596 1.971 -1.508", "H 0.896 1.743 -1.994", "H 2.197 1.038 -3.004", "H 0.592 -2.464 -1.228", "H -0.534 -1.843 1.433", "H -1.240 -2.236 -0.014", "H 1.335 -2.607 2.014", "H 1.335 -1.219 1.309", "H -0.776 0.091 -2.777", "H -1.292 -1.181 -2.045"], "saddle 1": ["O 0.968 0.657 -1.735", "Si 2.015 0.949 -0.418", "Si 3.542 -0.693 0.303", "O 0.616 -0.276 0.643", "O -0.701 0.306 0.629", "C -1.142 0.727 1.827", "C -0.297 0.504 3.036", "O -2.238 1.270 1.814", "F 0.167 -2.509 0.030", "O -1.523 0.181 -2.242", "O -3.090 1.656 -0.832", "O -1.904 -2.260 -1.609", "H 1.298 1.046 -2.560", "H 3.029 1.767 -1.207", "H 1.555 1.968 0.556", "H 4.659 0.017 0.990", "H 3.040 -1.747 1.224", "H 4.125 -1.372 -0.890", "H 0.388 -1.473 0.310", "H 0.660 1.033 2.920", "H -0.832 0.873 3.918", "H -0.066 -0.566 3.140", "H -1.699 -0.810 -2.013", "H -0.560 0.381 -1.978", "H -2.151 0.759 -1.671", "H -4.022 1.410 -0.935", "H -2.883 1.523 0.123", "H -1.816 -2.864 -2.362", "H -1.139 -2.458 -1.013"], "intermediate 1": ["O 0.939 0.646 -1.707", "Si 1.965 0.849 -0.348", "Si 3.475 -0.816 0.382", "O 0.611 -0.253 0.634", "O -0.710 0.340 0.605", "C -1.167 0.744 1.803", "C -0.338 0.511 3.020", "O -2.267 1.283 1.782", "F 0.143 -2.534 0.066", "O -1.528 0.177 -2.264", "O -3.200 1.536 -0.856", "O -1.925 -2.278 -1.656", "H 1.313 1.037 -2.511", "H 3.045 1.585 -1.150", "H 1.602 1.944 0.591", "H 4.634 -0.107 1.000", "H 3.006 -1.839 1.356", "H 4.003 -1.545 -0.808", "H 0.360 -1.547 0.309", "H 0.621 1.040 2.921", "H -0.884 0.871 3.899", "H -0.110 -0.561 3.117", "H -1.707 -0.813 -2.049", "H -0.565 0.376 -1.983", "H -2.170 0.743 -1.696", "H -3.219 2.477 -1.092", "H -2.921 1.506 0.089", "H -1.825 -2.882 -2.409", "H -1.182 -2.489 -1.045"], "saddle 2": ["O -0.767 1.974 -0.802", "Si -0.228 0.948 -2.081", "Si -1.350 -0.956 -3.057", "O 0.104 -0.377 -0.918", "O 0.993 0.019 0.326", "C 1.812 -0.947 0.704", "C 1.849 -2.236 -0.052", "O 2.513 -0.718 1.695", "F -0.304 1.748 3.370", "O 2.040 1.477 3.138", "O -1.825 1.217 1.368", "O -1.772 -1.286 0.872", "H -1.164 2.804 -1.109", "H 1.195 1.183 -2.458", "H -0.906 1.810 -3.158", "H -1.145 -2.358 -2.599", "H -0.981 -0.912 -4.505", "H -2.816 -0.683 -2.981", "H 0.754 1.631 3.249", "H 0.858 -2.711 -0.018", "H 2.080 -2.044 -1.110", "H 2.602 -2.895 0.394", "H -1.147 -1.149 0.121", "H 2.425 2.242 2.681", "H 2.236 0.681 2.563", "H -1.214 1.416 2.139", "H -1.374 1.559 0.497", "H -2.587 -1.635 0.477", "H -1.880 0.195 1.257"], "the products' complex": ["O -1.231 1.741 -1.023", "Si -0.639 0.745 -2.195", "Si -1.183 -2.154 -1.092", "O -0.451 -0.783 -1.640", "O 2.242 0.455 0.313", "C 2.144 -0.755 0.100", "C 2.848 -1.436 -1.036", "O 1.448 -1.567 0.866", "F 0.268 -0.675 2.899", "O -1.044 1.264 2.657", "O -3.012 0.887 0.950", "O 0.522 2.455 0.898", "H -0.591 2.092 -0.348", "H 0.690 1.212 -2.642", "H -1.641 0.751 -3.280", "H -1.604 -1.980 0.318", "H -0.227 -3.277 -1.208", "H -2.381 -2.434 -1.923", "H 0.999 -1.111 1.658", "H 2.280 -2.304 -1.392", "H 3.026 -0.724 -1.852", "H 3.823 -1.795 -0.666", "H 1.221 1.765 0.776", "H -0.433 0.309 2.785", "H -0.465 1.851 2.091", "H -1.842 1.061 2.072", "H -2.498 1.139 0.149", "H 0.973 3.312 0.940", "H -3.244 -0.046 0.824"]}, "run_times": ["search by a learned potential (OrbMol-v2) plus a model of solvation (29 atoms): 623 s on 32 vCPUs (AMD EPYC).", "convergence of saddles, with the descents to their ends, by B3LYP-D4 in C-PCM water, in PySCF, 3 runs (29 atoms): 953 to 1,168 s each on 8 vCPUs (AMD EPYC, Intel Xeon).", "relaxation of the lowest candidates by B3LYP-D4 in C-PCM water, in PySCF, 4 runs (29 atoms): 194 to 694 s each on 8 vCPUs (AMD EPYC, Intel Xeon).", "vibrations by B3LYP-D4 in C-PCM water, in PySCF, 5 runs (29 atoms): 574 to 905 s each on 32 vCPUs (AMD EPYC, Intel Xeon).", "def2-TZVPD single points in PySCF, in four functionals in SMD water, and in ωB97M-V also in C-PCM and a vacuum, 12 runs (8 to 29 atoms): 44 to 1,506 s each on 4 vCPUs (AMD EPYC).", "search by a learned potential (OrbMol-v2) plus a model of solvation, 4 runs (8 to 10 atoms): 22 to 279 s each on 4 vCPUs (AMD EPYC).", "relaxation of the lowest candidates by B3LYP-D4 in C-PCM water, in PySCF, 5 runs (8 to 20 atoms): 30 to 468 s each on 4 vCPUs (AMD EPYC).", "vibrations by B3LYP-D4 in C-PCM water, in PySCF, 4 runs (8 to 10 atoms): 50 to 143 s each on 4 vCPUs (AMD EPYC, Intel Xeon).", "search by a learned potential (OrbMol-v2) plus a model of solvation (20 atoms): 1,059 s on 16 vCPUs (AMD EPYC).", "vibrations by B3LYP-D4 in C-PCM water, in PySCF (20 atoms): 291 s on 16 vCPUs (AMD EPYC)."]}